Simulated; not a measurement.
{"formula": "Rb2PuTa2O7", "space_group": "I4/mmm", "property": "relaxed structure and formation energy", "method": {"name": "r²SCAN+U (U = 1 eV on Pu)", "program": "dft", "known_error": "On 18 oxides and halides of Np and Pu in our tests, each left out of the fit of its elements' energies, it missed measured formation enthalpies by 0.04 eV per atom on average, but, partly against estimated enthalpies, it put some halides 0.05 to 0.27 too low."}, "notes": ["A learned potential took the relaxation's first steps, and DFT finished it. No distortion of lower symmetry was looked for, except any that an order of spins or orbitals brings, so the crystal may be unstable against one.", "The values with spin–orbit coupling rest on a further run, with no atom moved and the spins started along c. All the others leave it out.", "The hull is built from a list of measured and predicted phases of these elements, in the same method. Most of those were relaxed by a learned potential and then loosely by DFT, which in a few left the potential's cell as it was.", "The energies of the metals with a U, and of O₂, F₂ and Cl₂, each have a shift that is fitted to measured formation enthalpies.", "The density takes Pu's mass number as 244.", "The states at the Fermi level are averaged over about 0.1 eV.", "A label such as O1 counts that element's sites, in the structure's order.", "The formation energy is relative to bcc Rb, Pu's fitted energy, bcc Ta and O₂'s fitted energy.", "Our list of phases has no other structure of this formula, so none was compared.", "The moments on plutonium are the spins alone, without the orbital moment, which opposes the spin and is usually as large or larger. The real moments on plutonium, and their order, may be quite different, or they may vanish. With five 5f electrons plutonium's real moment is about 1 μB at most, and with six it is zero, so a larger spin here doesn't mean a larger real moment.", "Plutonium has no stable isotope, so this crystal is radioactive.", "The formation energy isn't corrected for spin–orbit coupling.", "r²SCAN+U can choose the wrong magnetic order, or give one to a crystal that really has none."], "caution": "Some of these results are doubtful; see the notes after them.", "structure": {"cell": {"a": 4.012, "c": 22.449}, "sites": [["Rb", "4e", 0, 0, 0.1925], ["Pu", "2a", 0, 0, 0], ["Ta", "4e", 0, 0, 0.4075], ["O", "2b", 0, 0, 0.5], ["O", "4e", 0, 0, 0.3249], ["O", "8g", 0, 0.5, 0.081]], "relaxed_in": "r²SCAN+U (U = 1 eV on Pu)", "before_relaxation": {"source": "a calculated one from the Alexandria database", "space_group": "I4/mmm", "cell": {"a": 4.041, "c": 22.765}, "sites": [["Rb", "4e", 0, 0, 0.1921], ["Pu", "2a", 0, 0, 0], ["Ta", "4e", 0, 0, 0.4086], ["O", "2b", 0, 0, 0.5], ["O", "4e", 0, 0, 0.326], ["O", "8g", 0, 0.5, 0.0802]]}}, "values": {"formation_energy_eV_per_atom": -2.985, "energy_above_hull_meV_per_atom": 19, "band_gap_eV": 0.0, "states_at_fermi_level_per_eV_per_atom": 0.34, "unenhanced_sommerfeld_coefficient_mJ_per_K2_per_mol_of_atoms": 0.81, "density_g_per_cm3": 8.17, "volume_Å3_per_atom": 15.05, "magnetic_order": "ferromagnetic", "kind_of_order_is_decided_in_this_method": true, "net_moment_μB_per_formula_unit": 5.42, "band_gap_with_spin_orbit_eV": 0.0, "states_at_fermi_level_with_spin_orbit_per_eV_per_atom": 0.35, "dimensions_of_bonding": 3, "is_polar": false, "nearest_neighbours_Å": {"Ta–O": 1.85, "Pu–O": 2.71, "Rb–O": 2.86}, "neighbours": {"Rb": "9 O (4 at 2.86, 1 at 2.97 and 4 at 3.21 Å)", "Pu": "12 O (8 at 2.71 and 4 at 2.84 Å) [PuO₁₂ cuboctahedron]", "Ta": "6 O (1 at 1.85, 4 at 2.02 and 1 at 2.08 Å) [TaO₆ octahedron, uneven bonds, angles 83 to 97°]", "O1": "2 Ta at 2.08 Å (180° apart) and 4 Pu at 2.84 Å", "O2": "1 Ta at 1.85 Å and 5 Rb (4 at 2.86 and 1 at 2.97 Å)", "O3": "2 Ta at 2.02 Å (165° apart), 2 Pu at 2.71 Å and 2 Rb at 3.21 Å"}, "shortest_distances_of_other_pairs_Å": {"Pu–Ta": 3.52, "Rb–Ta": 3.62, "Rb–Rb": 3.84}, "lowest_mixture_of_other_formulas": [{"formula": "Rb8Ta6O19", "space_group": "I4/m", "share_of_atoms": 0.66, "formation_energy_eV_per_atom": -2.844, "structure_is_from": "the Materials Project"}, {"formula": "Pu3TaO7", "space_group": "Cmcm", "share_of_atoms": 0.306, "formation_energy_eV_per_atom": -3.544, "structure_is_from": "Alexandria"}, {"formula": "Rb3TaO4", "space_group": "Pnma", "share_of_atoms": 0.018, "formation_energy_eV_per_atom": -2.49, "structure_is_from": "Alexandria"}, {"formula": "Ta", "space_group": "P-42_1m", "share_of_atoms": 0.017, "formation_energy_eV_per_atom": -0.01, "lies_below_the_elements_reference": true, "structure_is_from": "the Materials Project"}], "energy_above_that_mixture_meV_per_atom": 19}, "notes_on_the_results": {"notes": ["Through its 12 O, Pu shares faces with 4 Pu and 8 Ta, and corners with 4 Pu. Through its 6 O, Ta shares faces with 4 Pu, and corners with 5 Ta (Ta–O–Ta 165 to 180°). That count leaves out Rb.", "Occupations of the f shells' natural orbitals, out of 1 for each spin, with U = 1 eV on Pu: Pu, majority 1.00, 0.99 × 3, 0.98, 0.48, 0.04 and minority 0.03, 0.02 × 2, 0.01 × 4. These 5f orbitals are found without spin–orbit coupling, which would mix them, so the real states are combinations of them.", "The electrons with a U may settle in several states, and this is the lowest that a search found in this cell. The orbitals with a U have less symmetry than the starting structure, and the atoms were free to follow.", "The crystal comes out as a metal with its U, which suits insulators: a U favours moments, and an order of charges or orbitals that would open a gap can be missed."]}, "run_times": {"relaxation_and_ground_state": ["The learned potential PET-OMat, first guess at the structure, which DFT may not use (12 atoms): 8 s on 4 vCPUs (Intel Xeon).", "r²SCAN+U single point, 9 runs (12 atoms, spin-polarised): from 21 s (49 k-points) to 45 s (128 k-points, light settings) on 4 vCPUs (Intel Xeon), summing to 5.0 min.", "r²SCAN+U single point, 7 runs (spin-polarised, light settings): from 16 s (12 atoms, 240 k-points) to 2.0 min (48 atoms, 96 k-points) on 16 vCPUs (Intel Xeon), summing to 4.7 min.", "r²SCAN+U search for the lowest filling of the orbitals, 2 runs (12 atoms, 25 k-points, spin-polarised, light settings): 33 to 79 s each on 4 vCPUs (Intel Xeon).", "r²SCAN+U relaxation, 5 runs (spin-polarised): from 71 s (12 atoms, 200 k-points, 4 steps) to 23 min (24 atoms, 288 k-points, 8 steps) on 16 vCPUs (Intel Xeon), summing to 30 min.", "r²SCAN+U single point with band energies (12 atoms, 576 k-points, bands at 206 k-points, spin-polarised): 65 s on 16 vCPUs (Intel Xeon).", "r²SCAN+U single point with density of states (12 atoms, 147 k-points, 1,176-point k-mesh for the density of states, spin-polarised): 37 s on 16 vCPUs (Intel Xeon).", "r²SCAN+U+SOC single point with density of states (12 atoms, 147 k-points, 1,176-point k-mesh for the density of states): 3.0 min on 16 vCPUs (Intel Xeon).", "Together these used 11 vCPU-hours."]}}